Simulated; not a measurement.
{"formula": "Rb3CrNp3Se8", "space_group": "R-3m", "property": "electric field gradients and quadrupole couplings", "method": {"name": "r²SCAN+rVV10", "program": "dft", "known_error": "In our tests on 74 crystals, none a known magnet or with a U, 83 quadrupole couplings lay typically 10% from the measured ones, but small ones can be far off, and in four salts with nearly degenerate d orbitals Fe's Mössbauer splittings were mostly 1.6 to 3 times too large."}, "notes": ["The gradients are for atoms at rest. Vzz is the tensor's principal value of largest size. A coupling is the size of eQVzz/h, for the isotope's tabulated quadrupole moment Q (Stone, IAEA, INDC(NDS)-0833, 2021). A site's number counts its element's sites in the structure's order.", "Spin–orbit coupling is left out, which can move the gradients at and beside Np. In our tests it moved some heavy elements' by next to nothing, and Bi's in Bi₂Se₃ by over half.", "The gradients are those of the magnetic state, whose order, uneven filling of the orbitals or slight distortion can give a site a gradient or an asymmetry that the structure's symmetry forbids. Where it makes a site's atoms differ, the largest is given. An NQR line leaves out the hyperfine field of that order, which would split it.", "The remaining notes are on the crystal's structure and ground state.", "A partly filled 5f shell has several states in r²SCAN, and a calculation can end in one that is up to 0.1 eV per atom above the lowest, with another gap and another ranking of the magnetic orders.", "The ground state's moments on neptunium are the spins alone, without the orbital moments that spin–orbit coupling brings. The real moments on neptunium, and their order, may be quite different, or they may vanish.", "r²SCAN puts the filled 5f levels of neptunium too high and the empty ones too low, which can close a gap, and then makes its magnetic order unreliable.", "Without a U, r²SCAN+rVV10 can turn an insulating sulfide or selenide with moments into a metal, as r²SCAN did GaV₄S₈ in our tests, though most such metals had no gap in HSE06 either.", "r²SCAN+rVV10 can give a metal moments that are too large, or that the real one lacks, and can choose the wrong order."], "caution": "Some of these results are doubtful; see the notes after them.", "values": {"sites": {"Rb": {"Vzz_1e21_V_per_m2": -6.11, "asymmetry": 0.21, "Vzz_axis": "along c", "isotope": "87Rb", "quadrupole_coupling_size_MHz": 19.7, "highest_NQR_line_MHz": 9.93}, "Cr": {"Vzz_1e21_V_per_m2": -0.97, "asymmetry": 0.0, "isotope": "53Cr", "quadrupole_coupling_size_MHz": 3.5, "highest_NQR_line_MHz": 1.75}, "Np": {"Vzz_1e21_V_per_m2": null}, "Se1": {"Vzz_1e21_V_per_m2": 1.82, "asymmetry": 0.0}, "Se2": {"Vzz_1e21_V_per_m2": 12.5, "asymmetry": 0.03}}}, "structure": {"cell": {"a": 8.233, "c": 24.276}, "sites": [["Rb", "9d", 0.5, 0, 0.5], ["Cr", "3a", 0, 0, 0], ["Np", "9e", 0.5, 0, 0], ["Se", "6c", 0, 0, 0.2657], ["Se", "18h", 0.1547, 0.8453, 0.0619]], "relaxed_in": "r²SCAN+rVV10", "starting_structure": "a calculated one from the Alexandria database"}, "ground_state": {"method": "r²SCAN+rVV10", "program": "dft", "energy_above_hull_meV_per_atom": 43, "magnetic_order": "ferromagnetic", "kind_of_order_is_decided_in_this_method": false}, "notes_on_the_results": {"notes": ["In 10²¹ V/m², Vzz comes out as +12.0 (asymmetry 0.98) at Np. That isn't given as a value, since the f shell may be partly filled, and this calculation can't be relied on for which of its orbitals are filled.", "At Cr, Se1 and Se2, a coarser mesh of k-points may change the gradient by up to a quarter, or by 0.04 × 10²¹ V/m² where it is small.", "Where the asymmetry is near 1, Vzz's sign and axis say little.", "The remaining notes are on the crystal's structure and ground state.", "The magnetic order is undecided, since the lowest states are too close to rank with confidence.", "The Cr ions lie on a symmetry axis and, by a rough count from the net moment, may have their d level partly filled, and no run started from a Jahn–Teller distortion that alternates from ion to ion. So r²SCAN+rVV10 could have missed a gap that needs such a distortion, or an order of the orbitals or charges.", "Spin–orbit coupling takes the ground state's density of states at the Fermi level from 0.18 to 0.60 per eV per atom. So large a change may come from a sharp peak, and is then unreliable."]}, "run_times": {"this_property": ["r²SCAN+rVV10 single point with electric field gradients, 2 runs (15 atoms, spin-polarised): 2.2 min (200 k-points) and 3.0 min (448 k-points) on 16 vCPUs (Intel Xeon)."]}}